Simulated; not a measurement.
{"formula": "C3H7CdNO6", "space_group": "Pna2_1", "property": "electric field gradients and quadrupole couplings", "method": {"name": "r²SCAN+rVV10", "program": "dft", "known_error": "In our tests on 74 crystals, 83 quadrupole couplings of various elements lay typically 10% from the measured ones, and within 25% four times in five, though small ones can be far off."}, "notes": ["The gradients are for atoms at rest. Vzz is the tensor's principal value of largest size. A coupling is the size of eQVzz/h, for the isotope's tabulated quadrupole moment Q (Stone, IAEA, INDC(NDS)-0833, 2021). A site's number counts its element's sites in the structure's order.", "Our tests had no ²H, and no ¹⁴N in a molecule. Where water or a CH₃, NH₃ or NH₄ group turns, a measured coupling is an average, and can be far smaller.", "The remaining notes are on the crystal's structure and ground state.", "The gap in r²SCAN+rVV10 is typically 20 to 30% too narrow, by our tests."], "caution": "Some of these results are doubtful; see the notes after them.", "structure": {"cell": {"a": 6.931, "b": 9.485, "c": 10.569}, "sites": [["N", "4a", 0.1643, 0.1353, -0.0029], ["H", "4a", 0.0635, 0.2342, 0.3648], ["H", "4a", 0.0225, 0.1092, 0.0177], ["H", "4a", 0.174, 0.1747, 0.9068], ["H", "4a", 0.1269, 0.7655, 0.0703], ["H", "4a", 0.2185, 0.2046, 0.0623], ["H", "4a", 0.2448, 0.0444, 0.0036], ["H", "4a", 0.1974, 0.9753, 0.3414], ["Cd", "4a", 0.0998, 0.4934, 0.2076], ["C", "4a", 0.0538, 0.7936, 0.7982], ["C", "4a", 0.2051, 0.4676, 0.9236], ["C", "4a", 0.2392, 0.7905, 0.1414], ["O", "4a", 0.0273, 0.4672, 0.9061], ["O", "4a", 0.0803, 0.7122, 0.7052], ["O", "4a", 0.1486, 0.9022, 0.8231], ["O", "4a", 0.17, 0.4031, 0.6237], ["O", "4a", 0.2368, 0.2048, 0.7307], ["O", "4a", 0.2151, 0.9582, 0.5312]], "relaxed_in": "r²SCAN+rVV10", "starting_structure": "a measured one from the Crystallography Open Database"}, "values": {"sites": {"N": {"Vzz_1e21_V_per_m2": -0.82, "asymmetry": 0.81, "Vzz_axis": "at 33° to the line to its nearest atom, an H", "isotope": "14N", "quadrupole_coupling_size_MHz": 0.404, "highest_NQR_line_MHz": 0.385}, "H1": {"Vzz_1e21_V_per_m2": 2.47, "asymmetry": 0.05, "isotope": "2H", "quadrupole_coupling_size_MHz": 0.171, "highest_NQR_line_MHz": 0.13}, "H2": {"Vzz_1e21_V_per_m2": 2.57, "asymmetry": 0.04, "isotope": "2H", "quadrupole_coupling_size_MHz": 0.177, "highest_NQR_line_MHz": 0.135}, "H3": {"Vzz_1e21_V_per_m2": 2.93, "asymmetry": 0.02, "isotope": "2H", "quadrupole_coupling_size_MHz": 0.203, "highest_NQR_line_MHz": 0.153}, "H4": {"Vzz_1e21_V_per_m2": 2.49, "asymmetry": 0.05, "isotope": "2H", "quadrupole_coupling_size_MHz": 0.172, "highest_NQR_line_MHz": 0.131}, "H5": {"Vzz_1e21_V_per_m2": 3.08, "asymmetry": 0.02, "isotope": "2H", "quadrupole_coupling_size_MHz": 0.213, "highest_NQR_line_MHz": 0.161}, "H6": {"Vzz_1e21_V_per_m2": 2.86, "asymmetry": 0.02, "isotope": "2H", "quadrupole_coupling_size_MHz": 0.198, "highest_NQR_line_MHz": 0.149}, "H7": {"Vzz_1e21_V_per_m2": 2.5, "asymmetry": 0.04, "isotope": "2H", "quadrupole_coupling_size_MHz": 0.173, "highest_NQR_line_MHz": 0.131}, "Cd": {"Vzz_1e21_V_per_m2": -3.22, "asymmetry": 0.64}, "C1": {"Vzz_1e21_V_per_m2": 4.06, "asymmetry": 0.42}, "C2": {"Vzz_1e21_V_per_m2": 4.23, "asymmetry": 0.47}, "C3": {"Vzz_1e21_V_per_m2": 4.04, "asymmetry": 0.43}, "O1": {"Vzz_1e21_V_per_m2": -11.9, "asymmetry": 0.46, "isotope": "17O", "quadrupole_coupling_size_MHz": 7.35, "highest_NQR_line_MHz": 2.12}, "O2": {"Vzz_1e21_V_per_m2": -10.7, "asymmetry": 0.72, "isotope": "17O", "quadrupole_coupling_size_MHz": 6.6, "highest_NQR_line_MHz": 1.83}, "O3": {"Vzz_1e21_V_per_m2": -12.0, "asymmetry": 0.51, "isotope": "17O", "quadrupole_coupling_size_MHz": 7.42, "highest_NQR_line_MHz": 2.13}, "O4": {"Vzz_1e21_V_per_m2": -12.2, "asymmetry": 0.59, "isotope": "17O", "quadrupole_coupling_size_MHz": 7.53, "highest_NQR_line_MHz": 2.13}, "O5": {"Vzz_1e21_V_per_m2": -11.2, "asymmetry": 0.65, "isotope": "17O", "quadrupole_coupling_size_MHz": 6.93, "highest_NQR_line_MHz": 1.94}, "O6": {"Vzz_1e21_V_per_m2": -10.4, "asymmetry": 0.74, "isotope": "17O", "quadrupole_coupling_size_MHz": 6.46, "highest_NQR_line_MHz": 1.78}}}, "ground_state": {"method": "r²SCAN+rVV10", "program": "dft", "energy_above_hull_meV_per_atom": 101, "magnetic_order": "none"}, "notes_on_the_results": {"notes": ["By Löwdin's projections, N's p orbital along the axis of Vzz holds 1.43 electrons, and the two across it 1.40 each on average. These counts move charge from anions to cations, so they compare only between sites with like neighbours, and to about 0.03 electron. In our tests an imbalance of under 0.2 electron followed the gradient poorly.", "Where the asymmetry is near 1, Vzz's sign and axis say little."]}, "run_times": {"this_property": ["r²SCAN+rVV10 single point with electric field gradients (72 atoms, 60 k-points): 32 s on 16 vCPUs (AMD EPYC).", "r²SCAN+rVV10 single point (72 atoms, 60 k-points): 58 s on 16 vCPUs (AMD EPYC).", "Together these used 24 vCPU-minutes."]}}